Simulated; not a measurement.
{"formula": "Y5Ge3C", "space_group": "P6_3/mcm", "property": "phonon spectrum", "method": {"name": "harmonic phonons by finite displacements in r²SCAN", "program": "Our DFT code for the forces and phonopy 4.13 for the interpolation, with our own scripts for the force constants and sums", "known_error": "In our tests of r²SCAN, 11 of 136 crystals with a measured structure had an imaginary mode, and in 7 crystals whose lowest mode was at 20i to 73i cm⁻¹, VASP's lay within 9 cm⁻¹ of it."}, "notes": ["The force constants are from frozen waves at 4 distinct wavevectors, on a superlattice that is at least 13 Å across. The softest waves were calculated again with more k-points.", "The electrons are smeared by 0.15 eV, which weakens any anomaly that comes from the Fermi surface.", "The zone's boundary is listed only where a wave doubles the cell.", "In a metal an imaginary mode can depend on the functional: in our test on a compound without moments, one of about 70i cm⁻¹ in r²SCAN was a real 75 in PBEsol.", "The k-points can move a metal's low modes far: in our tests a denser mesh raised one by half in one metal, and made a large imaginary one real in another.", "The dispersion's lines are in the reciprocal axes of the conventional cell, and run from Γ up to the wave that doubles the primitive cell. A point with * is interpolated, which is least sure for the lowest branches, and can make a real mode imaginary.", "A negative frequency is an imaginary one."], "caution": "Some of these results are doubtful; see the notes after them.", "values": {"has_imaginary_modes": true, "most_imaginary_frequency_cm-1": -22, "most_imaginary_at": "M", "highest_frequency_cm-1": 565, "optical_frequencies_at_gamma_cm-1": [-18, -18, 65, 71, 71, 92, 92, 101, 107, 107, 107, 107, 116, 116, 119, 119, 125, 125, 134, 134, 136, 139, 142, 142, 142, 148, 153, 153, 154, 154, 164, 164, 164, 168, 171, 171, 172, 172, 186, 187, 187, 196, 215, 225, 230, 366, 366, 388, 401, 401, 565], "frequencies_at_zone_boundary_cm-1": {"M": [-22, 50, 53, 53, 58, 67, 72, 75, 76, 77, 95, 98, 105, 107, 108, 108, 111, 117, 119, 124, 124, 130, 132, 135, 136, 137, 137, 141, 141, 143, 149, 162, 162, 163, 164, 166, 168, 174, 176, 178, 184, 184, 187, 191, 205, 216, 216, 227, 353, 361, 369, 382, 384, 562], "A": [29, 29, 29, 29, 68, 68, 68, 68, 78, 78, 97, 97, 97, 97, 117, 117, 124, 124, 124, 124, 125, 125, 131, 131, 131, 131, 147, 147, 151, 151, 159, 159, 159, 159, 165, 165, 165, 165, 177, 177, 181, 181, 181, 181, 193, 193, 220, 220, 363, 363, 363, 363, 504, 504], "L": [43, 43, 51, 51, 63, 63, 79, 79, 91, 91, 96, 96, 104, 104, 111, 111, 118, 118, 121, 121, 125, 125, 131, 131, 138, 138, 141, 141, 147, 147, 157, 157, 162, 162, 167, 167, 174, 174, 177, 177, 179, 179, 186, 186, 191, 191, 215, 215, 372, 372, 387, 387, 495, 495]}, "dispersion_cm-1": {"(ζ, 0, 0)": {"ζ = 0": [-18, -18, 0, 0, 0, 65, 71, 71, 92, 92, 101, 107, 107, 107, 107, 116, 116, 119, 119, 125, 125, 134, 134, 136, 139, 142, 142, 142, 148, 153, 153, 154, 154, 164, 164, 164, 168, 171, 171, 172, 172, 186, 187, 187, 196, 215, 225, 230, 366, 366, 388, 401, 401, 565], "ζ = 1/4*": [-21, 26, 32, 33, 58, 64, 70, 72, 87, 87, 88, 103, 107, 107, 109, 114, 117, 117, 118, 123, 130, 131, 134, 135, 135, 137, 137, 140, 141, 150, 151, 161, 162, 164, 165, 166, 167, 167, 169, 177, 181, 186, 187, 187, 201, 215, 221, 229, 364, 367, 377, 386, 392, 563], "ζ = 1/2": [-22, 50, 53, 53, 58, 67, 72, 75, 76, 77, 95, 98, 105, 107, 108, 108, 111, 117, 119, 124, 124, 130, 132, 135, 136, 137, 137, 141, 141, 143, 149, 162, 162, 163, 164, 166, 168, 174, 176, 178, 184, 184, 187, 191, 205, 216, 216, 227, 353, 361, 369, 382, 384, 562]}, "(ζ, ζ, 0)": {"ζ = 0": [-18, -18, 0, 0, 0, 65, 71, 71, 92, 92, 101, 107, 107, 107, 107, 116, 116, 119, 119, 125, 125, 134, 134, 136, 139, 142, 142, 142, 148, 153, 153, 154, 154, 164, 164, 164, 168, 171, 171, 172, 172, 186, 187, 187, 196, 215, 225, 230, 366, 366, 388, 401, 401, 565], "ζ = 1/3*": [-12, 57, 57, 57, 64, 64, 64, 64, 75, 82, 97, 100, 100, 101, 101, 108, 114, 125, 125, 126, 126, 131, 132, 132, 136, 136, 137, 137, 142, 146, 146, 149, 161, 163, 163, 166, 169, 178, 178, 184, 184, 185, 190, 190, 203, 216, 216, 226, 364, 364, 365, 365, 382, 561], "ζ = 1/2": [-22, 50, 53, 53, 58, 67, 72, 75, 76, 77, 95, 98, 105, 107, 108, 108, 111, 117, 119, 124, 124, 130, 132, 135, 136, 137, 137, 141, 141, 143, 149, 162, 162, 163, 164, 166, 168, 174, 176, 178, 184, 184, 187, 191, 205, 216, 216, 227, 353, 361, 369, 382, 384, 562]}, "(0, 0, ζ)": {"ζ = 0": [-18, -18, 0, 0, 0, 65, 71, 71, 92, 92, 101, 107, 107, 107, 107, 116, 116, 119, 119, 125, 125, 134, 134, 136, 139, 142, 142, 142, 148, 153, 153, 154, 154, 164, 164, 164, 168, 171, 171, 172, 172, 186, 187, 187, 196, 215, 225, 230, 366, 366, 388, 401, 401, 565], "ζ = 1/4*": [25, 25, 30, 30, 54, 56, 56, 84, 92, 92, 94, 99, 99, 111, 111, 112, 112, 119, 124, 124, 124, 135, 135, 136, 136, 139, 141, 142, 148, 156, 156, 158, 160, 160, 161, 165, 165, 169, 169, 169, 169, 186, 187, 187, 196, 208, 220, 227, 360, 360, 386, 386, 430, 552], "ζ = 1/2": [29, 29, 29, 29, 68, 68, 68, 68, 78, 78, 97, 97, 97, 97, 117, 117, 124, 124, 124, 124, 125, 125, 131, 131, 131, 131, 147, 147, 151, 151, 159, 159, 159, 159, 165, 165, 165, 165, 177, 177, 181, 181, 181, 181, 193, 193, 220, 220, 363, 363, 363, 363, 504, 504]}}, "density_of_states": {"bin_width_cm-1": 40, "percent_of_modes": [2, 12, 19, 26, 23, 6, 0, 0, 0, 8, 1, 1, 1, 1, 0], "percent_imaginary": 0.5}, "mean_frequency_cm-1": null, "zero_point_energy_meV_per_atom": null, "vibrational_entropy_J_per_K_mol_atoms": null, "isochoric_heat_capacity_J_per_K_mol_atoms": null}, "structure": {"cell": {"a": 8.479, "c": 6.523}, "sites": [["Y", "4d", "1/3", "2/3", 0], ["Y", "6g", 0.2205, 0, 0.25], ["Ge", "6g", 0.5892, 0, 0.25], ["C", "2b", 0, 0, 0]], "relaxed_in": "r²SCAN", "starting_structure": "a calculated one from the Materials Project"}, "ground_state": {"method": "r²SCAN", "program": "our DFT code", "energy_above_hull_meV_per_atom": 34, "magnetic_order": "none"}, "notes_on_the_results": {"notes": ["There are imaginary modes at 2 of the 4 wavevectors that were calculated. The lowest calculated mode is 22i cm⁻¹ at M. It has 61% of its kinetic energy on Y and 39% on Ge. So the crystal, as calculated, would probably distort at 0 K, unless zero-point motion prevents it. Heat can make such a structure stable, which harmonic phonons can't show.", "The sums over the modes don't count as values, since they need every mode to be real. With every imaginary mode, which is 0.5% of all, taken as a real one of the same size, the sums over the zone give a mean frequency of 162 cm⁻¹, a zero-point energy of 30.2 meV per atom, and at 298 K an entropy of 36.0 and a heat capacity of 23.4 J/(K·mol of atoms). The lowest gap in the spectrum runs from 230 to 353 cm⁻¹."]}, "run_times": {"this_property": ["Our DFT code, r²SCAN single point, 52 runs: from 19 s (18 atoms, 288 k-points) to 16 min (36 atoms, 384 k-points) on 16 vCPUs, summing to 4.1 h.", "phonopy, phonon spectrum and thermal properties from given force constants (18 atoms): 2 s on 4 vCPUs (AMD EPYC).", "phonopy, phonon density of states from given force constants (18 atoms): 2 s on 4 vCPUs (AMD EPYC).", "phonopy, phonon dispersion from given force constants (18 atoms): 1 s on 4 vCPUs (AMD EPYC).", "Together these used 66 vCPU-hours."]}}